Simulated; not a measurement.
{"formula": "Cs2U4Nb4O23", "space_group": "Cm", "property": "Bader charges", "method": {"name": "r²SCAN, with Bader's analysis of the density", "program": "our DFT code", "known_error": "In our tests on over 100 crystals, our DFT code's and VASP's mean charges of an element differed by 0.01 e in the median, and by about 0.3 e at most, in perchlorates, where our DFT code's match a calculation with all the electrons."}, "notes": ["Sites are numbered by element in the order of the structure's list, and are given only where an element's atoms differ by 0.05 e or more.", "A Bader charge is not an oxidation state: in a salt it's usually smaller, and in an alloy it also counts how the atoms share the space.", "Our own script averages the atoms' charges, and gives any maximum of the density on a bond between two like atoms of a non-metal or metalloid to those atoms.", "The values leave out spin–orbit coupling.", "The remaining notes are on the crystal's structure and ground state.", "Where empty 5f levels set the gap, that in r²SCAN can be far narrower than a hybrid functional's, and we haven't tested it against measurement.", "With spin–orbit coupling a gap in r²SCAN is usually too narrow, so it needn't be nearer the real one than the gap without."], "caution": "The crystal's structure or ground state is in some doubt; see the notes after the results.", "structure": {"cell": {"a": 10.795, "b": 13.783, "c": 7.68, "beta": 90.35}, "sites": [["Cs", "2a", 0, 0, 0], ["Cs", "2a", 0.0274, 0, 0.498], ["U", "4b", 0.2328, 0.2708, 0.261], ["U", "4b", 0.2753, 0.2449, 0.7406], ["Nb", "4b", 0.4979, 0.1104, 0.5016], ["Nb", "4b", 0.4981, 0.1347, 0.0014], ["O", "2a", 0.3966, 0, 0.4286], ["O", "2a", 0.4688, 0, 0.0048], ["O", "2a", 0.5948, 0, 0.5844], ["O", "4b", 0.0451, 0.3658, 0.2521], ["O", "4b", 0.1416, 0.1614, 0.2429], ["O", "4b", 0.1473, 0.3045, 0.5309], ["O", "4b", 0.1551, 0.3127, 0.966], ["O", "4b", 0.1823, 0.1367, 0.7552], ["O", "4b", 0.3246, 0.3797, 0.2667], ["O", "4b", 0.3546, 0.2007, 0.4691], ["O", "4b", 0.3625, 0.215, 0.0356], ["O", "4b", 0.3696, 0.3529, 0.7376], ["O", "4b", 0.455, 0.142, 0.7509]], "relaxed_in": "r²SCAN", "starting_structure": "a calculated one from the Materials Project"}, "values": {"mean_charges_e": {"Cs": 0.93, "U": 3.05, "Nb": 2.86, "O": -1.11}, "charges_of_unlike_sites_e": {"O1": -1.13, "O2": -1.16, "O3": -1.12, "O4": -1.23, "O5": -0.97, "O6": -1.19, "O7": -1.18, "O8": -0.96, "O9": -0.95, "O10": -1.2, "O11": -1.18, "O12": -0.97, "O13": -1.22}, "mean_basin_volumes_Å3": {"Cs": 37.1, "U": 14.4, "Nb": 9.8, "O": 16.6}}, "ground_state": {"method": "r²SCAN", "program": "our DFT code", "energy_above_hull_meV_per_atom": 0, "magnetic_order": "none"}, "notes_on_the_results": {"notes": ["The basins leave out 3% of the cell, where the density is under 0.001 electrons per bohr³.", "The remaining notes are on the crystal's structure and ground state.", "The ground state's band edges weren't searched for again with spin–orbit coupling, so its gap with that may be too wide."]}, "run_times": {"this_property": ["Our DFT code, r²SCAN single point with Bader charges (33 atoms, 80 k-points): 66 s on 16 vCPUs (Intel Xeon)."]}}